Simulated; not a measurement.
{"formula": "Rb2TlLaBr6", "space_group": "P2_1/c", "property": "electric field gradients and quadrupole couplings", "method": {"name": "r²SCAN+rVV10", "program": "dft", "known_error": "In our tests on 74 crystals, 83 quadrupole couplings of various elements lay typically 10% from the measured ones, and within 25% four times in five, though small ones can be far off."}, "notes": ["The gradients are for atoms at rest. Vzz is the tensor's principal value of largest size. A coupling is the size of eQVzz/h, for the isotope's tabulated quadrupole moment Q (Stone, IAEA, INDC(NDS)-0833, 2021). A site's number counts its element's sites in the structure's order.", "Spin–orbit coupling is left out, which can move the gradients at and beside Tl. In our tests it moved some heavy elements' by next to nothing, and Bi's in Bi₂Se₃ by over half.", "We haven't compared a gradient at Tl with measurement, so the known error doesn't cover it.", "The remaining notes are on the crystal's structure and ground state.", "Without spin–orbit coupling, the gap in r²SCAN+rVV10 of a halide of Tl or Pb is typically about 10% too narrow.", "With spin–orbit coupling a gap in r²SCAN+rVV10 is usually too narrow, so it needn't be nearer the real one than the gap without."], "caution": "Some of these results are doubtful; see the notes after them.", "values": {"sites": {"Rb": {"Vzz_1e21_V_per_m2": -1.84, "asymmetry": 0.78, "isotope": "87Rb", "quadrupole_coupling_size_MHz": 5.93, "highest_NQR_line_MHz": 3.25}, "Tl": {"Vzz_1e21_V_per_m2": 4.08, "asymmetry": 0.67}, "La": {"Vzz_1e21_V_per_m2": -1.5, "asymmetry": 0.83, "isotope": "139La", "quadrupole_coupling_size_MHz": 7.46, "highest_NQR_line_MHz": 1.48}, "Br1": {"Vzz_1e21_V_per_m2": 6.3, "asymmetry": 0.24, "Vzz_axis": "at 20° to its shortest bond (to La)", "isotope": "79Br", "quadrupole_coupling_size_MHz": 47.1, "highest_NQR_line_MHz": 23.7}, "Br2": {"Vzz_1e21_V_per_m2": 7.38, "asymmetry": 0.32, "Vzz_axis": "towards a neighbouring La", "isotope": "79Br", "quadrupole_coupling_size_MHz": 55.1, "highest_NQR_line_MHz": 28.0}, "Br3": {"Vzz_1e21_V_per_m2": 5.64, "asymmetry": 0.69, "Vzz_axis": "at 21° to its shortest bond (to La)", "isotope": "79Br", "quadrupole_coupling_size_MHz": 42.1, "highest_NQR_line_MHz": 22.7}}}, "structure": {"cell": {"a": 7.766, "b": 8.714, "c": 13.325, "beta": 121.74}, "sites": [["Rb", "4e", 0.2019, 0.0947, 0.746], ["Tl", "2a", 0, 0, 0], ["La", "2d", 0.5, 0, 0.5], ["Br", "4e", 0.134, 0.1705, 0.446], ["Br", "4e", 0.2717, 0.7096, 0.4299], ["Br", "4e", 0.3986, 0.0526, 0.2579]], "relaxed_in": "r²SCAN+rVV10", "starting_structure": "a calculated one from the Alexandria database"}, "ground_state": {"method": "r²SCAN+rVV10", "program": "dft", "energy_above_hull_meV_per_atom": 55, "magnetic_order": "none"}, "notes_on_the_results": {"notes": ["By Löwdin's projections, Br1's p orbital along the axis of Vzz holds 1.76 electrons, and the two across it 1.88 each on average; Br2's p orbital along the axis of Vzz holds 1.76 electrons, and the two across it 1.88 each on average; Br3's p orbital along the axis of Vzz holds 1.76 electrons, and the two across it 1.88 each on average. These counts move charge from anions to cations, so they compare only between sites with like neighbours, and to about 0.03 electron. In our tests an imbalance of under 0.2 electron followed the gradient poorly.", "Where the asymmetry is near 1, Vzz's sign and axis say little."]}, "run_times": {"this_property": ["r²SCAN+rVV10 single point with electric field gradients (20 atoms, 60 k-points): 23 s on 16 vCPUs (Intel Xeon).", "r²SCAN+rVV10 single point (20 atoms, 60 k-points): 30 s on 16 vCPUs (Intel Xeon).", "Together these used 14 vCPU-minutes."]}}